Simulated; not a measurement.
{"formula": "Na3Li2AgCl6", "space_group": "C2/m", "property": "spin–orbit splittings at the band edges", "method": {"name": "r²SCAN with spin–orbit coupling", "program": "dft", "known_error": "In our tests on 11 semiconductors with no atom heavier than tellurium, r²SCAN's split-off energies were typically 5% under the measured ones (in Carrier and Wei, arXiv:cond-mat/0403409), while its gaps are usually too narrow, and its spin splittings have had only one test against measurement (Sakano et al., arXiv:1205.3005)."}, "notes": ["The bands, and so the gap, were made self-consistent with spin–orbit coupling, with no atom moved.", "The crystal has an inversion, which with time reversal keeps every level twofold, so no band's spins are split.", "Coordinates of k are in the reciprocal axes of the conventional cell.", "The remaining notes are on the crystal's structure and ground state.", "r²SCAN puts Cu's and Ag's filled d levels too high, so such a compound's gap is typically 1 to 2 eV too narrow, and can close."], "structure": {"cell": {"a": 6.689, "b": 11.58, "c": 6.67, "beta": 109.63}, "sites": [["Na", "2a", 0, 0, 0], ["Na", "4g", 0, 0.3374, 0], ["Li", "4h", 0, 0.169, 0.5], ["Ag", "2d", 0, 0.5, 0.5], ["Cl", "4i", 0.2326, 0, 0.7374], ["Cl", "8j", 0.2521, 0.3267, 0.7359]], "relaxed_in": "r²SCAN", "starting_structure": "a calculated one from the Alexandria database"}, "values": {"r²SCAN_gap_without_the_coupling_eV": 4.07, "r²SCAN_gap_with_the_coupling_eV": 4.04, "valence_top_at": "zone-boundary point k = (0, 1, 0)", "conduction_bottom_at": "Γ", "valence_spin_splitting_meV": 0, "valence_spin_splitting_coefficient_α_eV_Å": 0, "conduction_spin_splitting_meV": 0, "conduction_spin_splitting_coefficient_α_eV_Å": 0}, "ground_state": {"method": "r²SCAN", "program": "dft", "energy_above_hull_meV_per_atom": 17, "magnetic_order": "none"}, "notes_on_the_results": {"notes": ["Without the coupling, neither edge is a threefold level that lies clear of the other bands, so no split-off energy is given."]}, "run_times": {"this_property": ["r²SCAN+SOC single point with band energies (12 atoms, 36 k-points, with a search for the band edges over many further k-points): 11 s on 16 vCPUs (Intel Xeon)."]}}